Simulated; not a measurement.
{"formula": "Hf2CuAs3", "space_group": "P-4m2", "property": "Bader charges", "method": {"name": "r²SCAN, with Bader's analysis of the density", "program": "our DFT code", "known_error": "In our tests on over 100 crystals, our DFT code's and VASP's mean charges of an element differed by 0.01 e in the median, and by about 0.3 e at most, in perchlorates, where our DFT code's match a calculation with all the electrons."}, "notes": ["Sites are numbered by element in the order of the structure's list, and are given only where an element's atoms differ by 0.05 e or more.", "A Bader charge is not an oxidation state: in a salt it's usually smaller, and in an alloy it also counts how the atoms share the space.", "Our own script averages the atoms' charges, and gives any maximum of the density on a bond between two like atoms of a non-metal or metalloid to those atoms.", "Electrons between the atoms, as in an electride, count as an atom's unless the density has a maximum there.", "The values leave out spin–orbit coupling."], "values": {"mean_charges_e": {"Hf": 1.74, "Cu": -0.11, "As": -1.12}, "charges_of_unlike_sites_e": {"As1": -0.95, "As2": -1.21}, "mean_basin_volumes_Å3": {"Hf": 13.4, "Cu": 14.1, "As": 22.4}}, "structure": {"cell": {"a": 3.676, "c": 8.005}, "sites": [["Hf", "2g", 0, 0.5, 0.2735], ["Cu", "1a", 0, 0, 0], ["As", "1b", 0.5, 0.5, 0], ["As", "2g", 0, 0.5, 0.6299]], "relaxed_in": "r²SCAN", "starting_structure": "a calculated one from the Alexandria database"}, "ground_state": {"method": "r²SCAN", "program": "our DFT code", "energy_above_hull_meV_per_atom": 77, "magnetic_order": "none"}, "run_times": {"this_property": ["Our DFT code, r²SCAN single point with Bader charges (6 atoms, 768 k-points): 28 s on 4 vCPUs (AMD EPYC)."]}}